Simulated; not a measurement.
{"formula": "Cs3U2O6(PO4)", "space_group": "C2/c", "property": "surface energy and band edges", "of": {"face": "(0 0 1)", "terminations": ["2 O, with O at 0.34 Å beneath it as cut", "O, with CsO at 0.14 Å beneath it as cut"]}, "method": {"name": "r²SCAN on a slab", "program": "dft"}, "notes": ["The cut breaks 14.3 Cs–O (3.09 to 3.72 Å) and 3.6 U–O (2.29 to 2.41 Å) bonds per nm², for the two new faces together.", "The slab's two sides differ, so its energy and stress are their means, and any pair of numbers is in the order of the terminations.", "The slab is bare and stoichiometric. A learned potential (PET-OMat) chose its cut.", "The values leave out spin–orbit coupling.", "The remaining notes are on the crystal's structure and ground state.", "Where empty 5f levels set the gap, that in r²SCAN can be far narrower than a hybrid functional's, and we haven't tested it against measurement.", "With spin–orbit coupling a gap in r²SCAN is usually too narrow, so it needn't be nearer the real one than the gap without."], "caution": "Some of these results are doubtful; see the notes after them.", "structure": {"cell": {"a": 13.662, "b": 8.174, "c": 12.469, "beta": 114.49}, "sites": [["Cs", "4a", 0, 0, 0], ["Cs", "8f", 0.2027, 0.2117, 0.3179], ["U", "4b", 0, 0.5, 0], ["U", "4c", 0.25, 0.25, 0], ["P", "4e", 0, 0.737, 0.25], ["O", "8f", 0.0422, 0.3683, 0.676], ["O", "8f", 0.0695, 0.3331, 0.4577], ["O", "8f", 0.0936, 0.1546, 0.8334], ["O", "8f", 0.1477, 0.3606, 0.0708], ["O", "8f", 0.2427, 0.057, 0.0735]], "relaxed_in": "r²SCAN", "starting_structure": "a calculated one from the Materials Project", "slab": {"atoms": 64, "thickness_A": 22.7, "surface_cell": {"a": 7.96, "b": 7.96, "gamma": 118.2}}}, "values": {"mean_surface_energy_J_per_m2": null, "ionisation_energy_eV": null, "electron_affinity_eV": null}, "ground_state": {"method": "r²SCAN", "program": "dft", "energy_above_hull_meV_per_atom": 0, "magnetic_order": "none"}, "notes_on_the_results": {"notes": ["As cut, the slab has an electric field inside, from a polar cut or from charge that passes between its sides, and it wasn't relaxed. Another termination of this face needn't have one. Such a field tilts a slab's levels, and makes its energy depend on its thickness. So its figures are unreliable, and none is given as a value."], "on_the_method": {"known_error": "None applies, since it gives no value."}}, "run_times": {"this_property": ["The learned potential PET-OMat, first guess at the structure, which DFT may not use (32 atoms): 11 s on 4 vCPUs (AMD EPYC).", "The learned potential PET-OMat, screening and relaxations of candidate slabs, 5 runs (at most 128 atoms): from 2.2 min (1 face) to 17 min (13 faces) on 16 vCPUs (Intel Xeon), summing to 36 min.", "r²SCAN single point, 30 runs: from 12 s (32 atoms, 3×3×3 k-mesh) to 6.8 min (96 atoms, 35 k-points, cell with vacuum) on 16 vCPUs (AMD EPYC), summing to 69 min.", "r²SCAN single point, 3 runs (32 atoms, 24 k-points): 29 to 46 s each on 4 vCPUs, summing to 1.8 min.", "r²SCAN single point, 2 runs (192 atoms, 20 k-points, cell with vacuum): 12 to 13 min each on 32 vCPUs (AMD EPYC).", "r²SCAN relaxation in a fixed cell, 4 runs (4 k-points, cell with vacuum): from 60 s (64 atoms, 7 steps) to 7.4 min (192 atoms, 7 steps) on 16 vCPUs (AMD EPYC), summing to 14 min.", "r²SCAN single point with band energies, 2 runs (bands at 14 k-points, cell with vacuum): 2.0 min (96 atoms, 6 k-points) and 9.3 min (192 atoms, 4 k-points) on 16 vCPUs (AMD EPYC).", "r²SCAN single point with band energies, 2 runs (32 atoms, bands at 1 k-point): 17 s (15 k-points) and 20 s (18 k-points) on 4 vCPUs (AMD EPYC).", "HSE06 single point with band energies (32 atoms, 18 k-points, bands at 5 k-points): 3.8 min on 32 vCPUs (AMD EPYC).", "HSE06 single point (64 atoms, 2 k-points, cell with vacuum): 13 min on 16 vCPUs (AMD EPYC).", "HSE06 single point, out of memory (128 atoms, 4 k-points, cell with vacuum): 23 s on 16 vCPUs (AMD EPYC).", "Together these used 54 vCPU-hours.", "These runs were for 8 cuts of its faces together."]}}